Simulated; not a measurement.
{"formula": "La3Mg", "space_group": "I4/mmm", "property": "optical response and colour of a metal", "method": {"name": "r²SCAN", "program": "dft", "known_error": "In our tests on 21 metals, its reflectance near 633 nm missed the measured one by 4 percentage points in the median, but by 19 to 28 in copper, TiN and AuAl₂, and in an earlier test by 38 in VN."}, "notes": ["The spectrum is that of independent particles, without local fields or spin–orbit coupling. The free electrons' damping isn't calculated, but taken as 0.1 eV. The transitions between bands are smeared by 0.1 eV, and their lifetimes, which would smooth peaks and dips, are left out.", "A reflectance is a flat surface's at normal incidence, and the colour is that of its mirror reflection in daylight. They and ε are means over polarisations. The film is free-standing and has that mean ε, and the sunlight is AM1.5G. The sphere is far smaller than the wavelength, and a value for a range is a mean over photon energy.", "r²SCAN misplaces the f levels of La, so the transitions from or to them are unreliable.", "The lowest plasmon is taken as the first energy at which ε₁ rises through zero with an ε₂ under 2, or under 5 if that zero is sharp. The strongest peak of energy loss can lie far higher. Over 8 eV ε₁ often grazes zero, so the plasmon can be many eV wide, and another zero could have counted. Its energy hasn't been tested against measurement."], "structure": {"cell": {"a": 5.081, "c": 20.779}, "sites": [["La", "4c", 0, 0.5, 0], ["La", "4d", 0, 0.5, 0.25], ["La", "4e", 0, 0, 0.1268], ["Mg", "4e", 0, 0, 0.3735]], "relaxed_in": "r²SCAN", "starting_structure": "a calculated one from the Alexandria database"}, "values": {"unscreened_plasma_energy_of_free_electrons_eV": 3.39, "least_unscreened_plasma_energy_over_polarisations_eV": 3.14, "polarisation_of_plasmon_and_onset": "across c", "lowest_plasmon_eV": 10.02, "interband_onset_eV": null, "reflectance_percent": {"450 nm": 66, "550 nm": 73, "633 nm": 72, "650 nm": 72}, "permittivity_at_633_nm": {"ε1": -17, "ε2": 22}, "interband_ε2": {"0.5 eV": 102, "0.75 eV": 65, "1 eV": 47, "1.25 eV": 42, "1.5 eV": 35, "2 eV": 20, "3 eV": 7.5, "5 eV": 3.8}, "plasmonic_quality_−ε1/ε2_at_633_nm": 0.78, "colour_CIELAB": {"L*": 88, "a*": -2, "b*": 4, "C*": 5}, "sunlight_absorbed_by_an_opaque_piece_percent": 29, "daylight_through_a_10_nm_film_percent": 23, "width_of_hyperbolic_range_eV": 0.0, "absorption_of_a_small_sphere_in_water_um2_per_um3": {"400 to 700 nm": 17, "700 to 1350 nm": 3.5}, "mean_interband_ε2_from_800_to_2500_nm": 54}, "ground_state": {"method": "r²SCAN", "program": "dft", "energy_above_hull_meV_per_atom": 35, "magnetic_order": "none"}, "notes_on_the_results": {"notes": ["The free electrons' plasma energy is 3.39 eV (3.5 across c and 3.1 along c). The plasmon is given for light polarised across c, where the crystal conducts best. With the transitions between bands, the lowest plasmon lies at 10.02 eV, where that polarisation's ε₁ rises through zero and ε₂, with the free electrons' part, is 0.42.", "Up to 8 eV, the mean ε₂ of the transitions between bands has a local peak of 2.6 at 7.0 eV. For light polarised across c, the ε₂ of the transitions between bands is already over 1 at 0.3 eV, the lowest energy that is looked at, so no onset is given. A clear window, in which it stays under 1 just above the plasmon, is looked for only where the plasmon lies under 5 eV.", "The absorption of a small sphere of it in water has no strong, clear peak between 0.5 and 5 eV, but rises to 139 μm² per μm³ by 5 eV. The sphere's plasmon needs ε₁ near −3.5 and a small ε₂.", "The remaining notes are on the crystal's structure and ground state.", "Another structure of this formula, one built by analogy with a form of Tb₃Mg, in space group P4/mmm, lies 29 meV per atom below the crystal."]}, "run_times": {"this_property": ["r²SCAN single point with independent-particle optics (8 atoms, 243 k-points, 190 bands, k·p interpolation between the k-points): 71 s on 4 vCPUs (AMD EPYC)."]}}